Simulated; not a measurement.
{"formula": "Ca5BC4Cl3", "space_group": "Cmcm", "property": "refractive index and optical absorption", "method": {"name": "r²SCAN by independent particles, moved to HSE06's gap, without excitons, local fields, phonons or spin–orbit coupling", "program": "dft", "known_error": "In our tests on 54 crystals with direct gaps over 1.2 eV, it missed the refractive index measured below the gap by 3% on average, while Abbe numbers were about a quarter too high, and absorption near the edge was often only half the measured."}, "notes": ["Local fields, which are strong in a molecule or a molecular ion, would lower the index most along its bonds, and can halve the birefringence.", "The onsets share the error of HSE06's gap. In our tests on 150 semiconductors to which it gave 1 to 4 eV, HSE06 missed the measured gap by 0.3 eV on average, and was up to about 1 eV too narrow in ionic ones.", "Coordinates of k are in the reciprocal axes of the conventional cell."], "caution": "Some of these results are doubtful; see the notes after them.", "values": {"refractive_index_at_long_wavelengths": 2.11, "electronic_permittivity": 4.47, "refractive_index_at_589_nm": 2.32, "refractive_index_at_589_nm_by_polarisation": {"along a": 2.09, "along b": 2.12, "along c": 2.71}, "birefringence_at_long_wavelengths": 0.316, "birefringence_at_589_nm": 0.616, "abbe_number": null, "onset_of_direct_absorption_at_1_per_μm_eV": 2.41, "onset_above_band_gap_eV": 0.98, "onset_of_direct_absorption_at_10_per_μm_eV": 2.54, "direct_absorption_at_589_nm_per_μm": 0.33, "efficiency_of_an_ideal_solar_cell_0.5_μm_thick_by_direct_absorption_percent": 11.0}, "structure": {"cell": {"a": 3.855, "b": 13.923, "c": 18.658}, "sites": [["Ca", "4c", 0, 0.1575, 0.25], ["Ca", "8f", 0, 0.0532, 0.6406], ["Ca", "8f", 0, 0.3602, 0.5639], ["B", "4c", 0, 0.5358, 0.25], ["C", "8f", 0, 0.0409, 0.0135], ["C", "8f", 0, 0.448, 0.6736], ["Cl", "4c", 0, 0.8085, 0.25], ["Cl", "8f", 0, 0.2886, 0.0855]], "relaxed_in": "r²SCAN", "starting_structure": "a calculated one from the Materials Project"}, "ground_state": {"method": "r²SCAN", "program": "dft", "energy_above_hull_meV_per_atom": 22, "magnetic_order": "none"}, "notes_on_the_results": {"notes": ["Every transition is moved up by 0.57 eV, which makes the least direct gap 1.81 eV, as in HSE06. The band gap in HSE06 is 1.43 eV, and without phonons nothing is absorbed between the two.", "The transition across r²SCAN's least direct gap, at the zone-boundary point k = (0.5, 0.5, 0), is weak: its Kane energy 2|p|²/m is 0.02 eV, as a mean over polarisations (0.00 along a, 0.00 along b and 0.05 along c). The first transition at that point whose mean Kane energy is 1 eV or more lies 1.64 eV higher.", "Direct absorption that is under 1 per μm, but can still matter in a thick piece, begins at the least direct gap of 1.81 eV.", "Some polarisation reaches 1 per μm at 2.32 eV, and at 2.97 eV all of them do, a spread of 0.65 eV. By axis, it is first reached at 2.42 eV along a, 2.92 eV along b and 2.32 eV along c.", "Up to 9 eV, the mean ε₂, smoothed by 0.1 eV, has peaks of 2.4 at 2.7 eV, 2.7 at 3.6 eV and 4.8 at 6.6 eV.", "Light of 589 nm lies above the direct gap, so the index there is the real part of a complex one, which we haven't tested and which can change fast with the wavelength. The mean index rises by 0.5298 from 656 to 486 nm, for an Abbe number of 2.5, which doesn't count, since the crystal absorbs at or near those wavelengths.", "Sunlight (AM1.5G) offers 31.7 mA/cm² above the band gap of 1.43 eV, of which a film 500 nm thick on a mirror, with no reflection at its front, absorbs 10.8 by direct transitions. With only the radiative loss of a perfect absorber with that gap, a film's efficiency would be 11.0%. With so indirect a gap a real film also absorbs with a phonon's help, as silicon does, and could be far more efficient.", "The remaining notes are on the crystal's structure and ground state.", "At its size, the gap in r²SCAN is typically 20 to 40% too narrow, by our tests, and can be under half the real one."]}, "run_times": {"this_property": ["HSE06 single point with band energies (26 atoms, 40 k-points, bands at 5 k-points): 62 s on 32 vCPUs (Intel Xeon).", "r²SCAN single point with independent-particle optics (26 atoms, 96 k-points, 237 bands, k·p interpolation between the k-points): 1.8 min on 16 vCPUs (Intel Xeon).", "r²SCAN single point with independent-particle optics (26 atoms, 96 k-points, 1 k-point for the optics, 86 empty bands): 35 s on 16 vCPUs (Intel Xeon).", "Together these used 72 vCPU-minutes."]}}